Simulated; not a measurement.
{"formula": "LiYF4", "space_group": "I4_1/a", "property": "the electronic and static permittivities, Born charges and optical vibrations at Γ", "method": {"name": "the dielectric response, starting from the crystal as relaxed in r²SCANh", "program": "our DFT code", "run_in": "r²SCANh", "as_run": ["Our DFT code calculated the response to a field and the vibrations at Γ by perturbation theory in r²SCANh, for the relaxed crystal. The force constants come from a coarser k-mesh than usual, and are corrected by the change that r²SCAN shows between the two."], "by_quantity": ["birefringence: r²SCANh, of the electrons alone, at long wavelengths; in size", "refractive index: r²SCANh, of the electrons alone, at long wavelengths"], "in_general": "Perturbation theory gives the electronic permittivity and, except in most magnets, the Born charges. Where it can't take the ground state's functional, another stands in. Harmonic vibrations give the ions' part. Against measurements, r²SCAN's electronic permittivity was typically 5% off (HSE06's 2%), at worst 31% high or 66% low, and the top frequency 3%. Across 120 crystals, r²SCAN's static permittivity was typically 4% off below 20, and 21% above. Our DFT code gives the electrons' response and force constants. A repeat uses VASP. Our own scripts take slopes where runs give only forces or Berry phases, impose symmetry and sum rules, find the modes, and apply Gonze and Lee's formulas."}, "notes": ["Our DFT code calculated the response to a field and the vibrations at Γ by perturbation theory in r²SCANh, for the relaxed crystal. The force constants come from a coarser k-mesh than usual, and are corrected by the change that r²SCAN shows between the two."], "values": {"electronic_permittivity": 2.19, "static_permittivity": 7.6, "refractive_index": 1.481, "birefringence": 0.027, "lowest_optical_vibration_at_Γ_in_cm⁻¹": 143, "highest_vibration_at_Γ_without_the_longitudinal_shift_in_cm⁻¹": 474, "highest_vibration_at_Γ_with_the_longitudinal_shift_in_cm⁻¹": 591}, "structure": {"origin_choice": 2, "cell": {"a": 5.148, "c": 10.71}, "sites": [["Li", "4a", 0, 0.25, 0.125], ["Y", "4b", 0, 0.25, 0.625], ["F", "16f", 0.1636, 0.0306, 0.794]], "relaxed_in": "r²SCANh", "starting_structure": "a measured one from the Crystallography Open Database"}, "notes_on_the_results": {"notes": ["Electronic permittivity ε∞, with the ions held: 2.17 in the plane of a and b and 2.25 along c, with a mean of 2.19. Well below the gap and above the vibrations, the mean gives a refractive index of 1.481, and the birefringence is 0.027, with the higher index for a field along c.", "Born charges in e, as means over directions: Li +1.09, Y +3.54, F −1.16 (principal values −1.56, −1.16 and −0.76).", "Static permittivity, with the ions free and the cell held: 7.54 in the plane of a and b and 7.61 along c, with a mean of 7.56. Of the 5.37 that the ions add to the mean, 1.69 comes from the vibration at 143 cm⁻¹ (kinetic energy 89% F), 0.72 from that at 330 cm⁻¹ (77% F and 22% Y) and 0.67 from that at 204 cm⁻¹ (83% F and 11% Li). The polar vibrations' mean frequency, weighted by what each adds and taken over inverse squares, is 206 cm⁻¹.", "Optical vibrations at Γ, without the longitudinal shift, run from 143 to 474 cm⁻¹, and number 33. The lowest one's kinetic energy is 89% F, and the highest one's 67% Li and 33% F. With the field that a long polar wave brings, the highest frequency in any direction is 591 cm⁻¹, and that vibration's kinetic energy is 54% Li and 36% F."]}, "run_times": {"this_calculation": ["Our DFT code, r²SCANh DFPT Γ-point phonons with their ground state (12 atoms, 32 k-points): 4.3 min on 16 vCPUs (AMD EPYC).", "Our DFT code, r²SCAN DFPT Γ-point phonons with their ground state, 2 runs (12 atoms): 38 s (32 k-points) and 72 s (75 k-points) on 16 vCPUs.", "Our DFT code, r²SCANh single point (12 atoms, 16 k-points): 7 s on 16 vCPUs (AMD EPYC).", "Our DFT code, r²SCANh DFPT permittivity and Born charges with their ground state (12 atoms, 16 k-points): 47 s on 16 vCPUs (AMD EPYC).", "Together these used 1.9 vCPU-hours."]}}